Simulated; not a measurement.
{"material": "amorphous P₀.₉La₀.₁O₂.₄ on GaN", "family": "amorphous insulators on GaN and silicon carbide", "design": {"channel": "GaN", "host": "P", "guest": "La", "share": 0.1, "nitrogen": 0}, "what": "one periodic stack of amorphous P₀.₉La₀.₁O₂.₄ and GaN(0001), with two interfaces", "formula": "Ga120La3H18N120O86P29", "method": "Quenched from the melt with the learned potential PET-MAD, and partly relaxed in r²SCAN with the channel's inner planes held. The barriers use this stack's line-up, HSE06 edges for the channel, and dielectric-dependent PBE0 edges for the vibrating glass. The channel is two mirrored halves, whose backs are capped with hydrogen and face each other across a gap.", "check_against_measurements": {"summary": "Barriers for holes were compared with 18 photoemission values from three groups, mostly of simple oxides on GaN. A change of insulator within one group's values was 0.63 eV off, against 1.03 eV for predicting no change, but among the metal oxides alone it was hardly better than predicting no change. Barriers for electrons failed the same check (1.6 eV off, no better than no change), and oxynitrides, the interface's own dipole and the other properties are unchecked.", "properties": {"barrier for holes": {"bar": "missed, with an error in a change of 0.63 eV, where 0.5 was allowed and predicting no change gives 1.03", "least_change_taken_as_resolved": "0.65 eV"}}, "failed": {"barrier for electrons": "an error in a change of 1.63 eV, against a bar of 0.50 and 1.60 for predicting no change"}}, "known_limit": "Against 12 measured cases on GaN and SiC, ten of this method's conduction edges were within about 0.8 eV, as often high as low. MgO's was about 3 eV too low, and that of an oxide of Al and Ti 1.5 eV too high. So a change in the barrier for electrons between insulators was no better than predicting none.", "caveats": ["By our own rule, a cell is partly crystallised if its cations' strongest Bragg peak is over half a perfect crystal's. Glassy ones have 0.15 to 0.4 of it, and some lie between.", "The hybrid's gaps of these glasses can miss those of real films by about 2 eV either way. Silica's is 9.9 eV against a measured 8.9 (Afanas'ev and Stesmans, 2000), and MgO's barriers on GaN are 2.3 eV for holes and 0.1 for electrons, against a measured 1.2 and 2.8 (Supardan and colleagues, 2019)."], "quench_ps": 14.4, "partly_crystallised": false, "strongest_bragg_peak_of_the_cations": 0.216, "barriers_ev": {"electrons": 3.684, "holes": 1.783}, "r2scan_gap_at_one_k_point_ev": 1.655, "largest_force_left_ev_angstrom": 0.211, "structure_from_learned_potential": {"lattice_angstrom": [[9.567, 5.524, 0.0], [-9.567, 5.524, 0.0], [0.0, 0.0, 47.087]], "sites_fractional": [["Ga", 0.9982, 0.5033, 0.5976], ["Ga", 0.1654, 0.8321, 0.5947], ["Ga", 0.9956, 0.9949, 0.5972], ["Ga", 0.1581, 0.3283, 0.5988], ["Ga", 0.3375, 0.6682, 0.5949], ["Ga", 0.3283, 0.1617, 0.5946], ["Ga", 0.4999, 0.4895, 0.5978], ["Ga", 0.6687, 0.8377, 0.5969], ["Ga", 0.4974, 0.0018, 0.5938], ["Ga", 0.6699, 0.334, 0.5937], ["Ga", 0.8314, 0.6654, 0.5948], ["Ga", 0.8329, 0.1707, 0.5954], ["N", 0.168, 0.6656, 0.5828], ["N", 0.3285, 0.9976, 0.5806], ["N", 0.1611, 0.1634, 0.5825], ["N", 0.3328, 0.4941, 0.5848], ["N", 0.5035, 0.8373, 0.5819], ["N", 0.4984, 0.3272, 0.5817], ["N", 0.6602, 0.6647, 0.5837], ["N", 0.8346, 0.0039, 0.5825], ["N", 0.6674, 0.1659, 0.5813], ["N", 0.8348, 0.5016, 0.5802], ["N", 0.9986, 0.8311, 0.5818], ["N", 0.0005, 0.3383, 0.5831], ["Ga", 0.166, 0.666, 0.5411], ["Ga", 0.3324, 0.9999, 0.54], ["Ga", 0.1651, 0.166, 0.5412], ["Ga", 0.3331, 0.498, 0.5419], ["Ga", 0.5012, 0.8342, 0.5406], ["Ga", 0.4999, 0.3327, 0.5406], ["Ga", 0.6654, 0.6662, 0.5415], ["Ga", 0.834, 0.0007, 0.5411], ["Ga", 0.6674, 0.1669, 0.5403], ["Ga", 0.8343, 0.5005, 0.5401], ["Ga", 0.9998, 0.8333, 0.5407], ["Ga", 0.0008, 0.3348, 0.5414], ["N", 0.0, 0.5, 0.5271], ["N", 0.1667, 0.8333, 0.5271], ["N", 0.0, 0.0, 0.5271], ["N", 0.1667, 0.3333, 0.5271], ["N", 0.3333, 0.6667, 0.5271], ["N", 0.3333, 0.1667, 0.5271], ["N", 0.5, 0.5, 0.5271], ["N", 0.6667, 0.8333, 0.5271], ["N", 0.5, 0.0, 0.5271], ["N", 0.6667, 0.3333, 0.5271], ["N", 0.8333, 0.6667, 0.5271], ["N", 0.8333, 0.1667, 0.5271], ["Ga", 0.0, 0.5, 0.4855], ["Ga", 0.1667, 0.8333, 0.4855], ["Ga", 0.0, 0.0, 0.4855], ["Ga", 0.1667, 0.3333, 0.4855], ["Ga", 0.3333, 0.6667, 0.4855], ["Ga", 0.3333, 0.1667, 0.4855], ["Ga", 0.5, 0.5, 0.4855], ["Ga", 0.6667, 0.8333, 0.4855], ["Ga", 0.5, 0.0, 0.4855], ["Ga", 0.6667, 0.3333, 0.4855], ["Ga", 0.8333, 0.6667, 0.4855], ["Ga", 0.8333, 0.1667, 0.4855], ["N", 0.1667, 0.6667, 0.472], ["N", 0.3333, 1.0, 0.472], ["N", 0.1667, 0.1667, 0.472], ["N", 0.3333, 0.5, 0.472], ["N", 0.5, 0.8333, 0.472], ["N", 0.5, 0.3333, 0.472], ["N", 0.6667, 0.6667, 0.472], ["N", 0.8333, 1.0, 0.472], ["N", 0.6667, 0.1667, 0.472], ["N", 0.8333, 0.5, 0.472], ["N", 0.0, 0.8333, 0.472], ["N", 1.0, 0.3333, 0.472], ["Ga", 0.1667, 0.6667, 0.4304], ["Ga", 0.3333, 1.0, 0.4304], ["Ga", 0.1667, 0.1667, 0.4304], ["Ga", 0.3333, 0.5, 0.4304], ["Ga", 0.5, 0.8333, 0.4304], ["Ga", 0.5, 0.3333, 0.4304], ["Ga", 0.6667, 0.6667, 0.4304], ["Ga", 0.8333, 1.0, 0.4304], ["Ga", 0.6667, 0.1667, 0.4304], ["Ga", 0.8333, 0.5, 0.4304], ["Ga", 0.0, 0.8333, 0.4304], ["Ga", 1.0, 0.3333, 0.4304], ["N", 0.0, 0.5, 0.4168], ["N", 0.1667, 0.8333, 0.4168], ["N", 0.0, 0.0, 0.4168], ["N", 0.1667, 0.3333, 0.4168], ["N", 0.3333, 0.6667, 0.4168], ["N", 0.3333, 0.1667, 0.4168], ["N", 0.5, 0.5, 0.4168], ["N", 0.6667, 0.8333, 0.4168], ["N", 0.5, 0.0, 0.4168], ["N", 0.6667, 0.3333, 0.4168], ["N", 0.8333, 0.6667, 0.4168], ["N", 0.8333, 0.1667, 0.4168], ["Ga", 0.0, 0.5, 0.3752], ["Ga", 0.1667, 0.8333, 0.3752], ["Ga", 0.0, 0.0, 0.3752], ["Ga", 0.1667, 0.3333, 0.3752], ["Ga", 0.3333, 0.6667, 0.3752], ["Ga", 0.3333, 0.1667, 0.3752], ["Ga", 0.5, 0.5, 0.3752], ["Ga", 0.6667, 0.8333, 0.3752], ["Ga", 0.5, 0.0, 0.3752], ["Ga", 0.6667, 0.3333, 0.3752], ["Ga", 0.8333, 0.6667, 0.3752], ["Ga", 0.8333, 0.1667, 0.3752], ["N", 0.1667, 0.6667, 0.3616], ["N", 0.3333, 1.0, 0.3616], ["N", 0.1667, 0.1667, 0.3616], ["N", 0.3333, 0.5, 0.3616], ["N", 0.5, 0.8333, 0.3616], ["N", 0.5, 0.3333, 0.3616], ["N", 0.6667, 0.6667, 0.3616], ["N", 0.8333, 1.0, 0.3616], ["N", 0.6667, 0.1667, 0.3616], ["N", 0.8333, 0.5, 0.3616], ["N", 0.0, 0.8333, 0.3616], ["N", 1.0, 0.3333, 0.3616], ["H", 0.3333, 1.0, 0.34], ["H", 0.1667, 0.1667, 0.34], ["H", 0.3333, 0.5, 0.34], ["H", 0.5, 0.8333, 0.34], ["H", 0.6667, 0.6667, 0.34], ["H", 0.6667, 0.1667, 0.34], ["H", 0.8333, 0.5, 0.34], ["H", 0.0, 0.8333, 0.34], ["H", 1.0, 0.3333, 0.34], ["Ga", 0.0007, 0.4963, 0.0016], ["Ga", 0.1723, 0.8336, 0.0008], ["Ga", 0.9976, 0.9964, 0.0004], ["Ga", 0.172, 0.3363, 0.9984], ["Ga", 0.3359, 0.6637, 0.0021], ["Ga", 0.3341, 0.1591, 0.9981], ["Ga", 0.4993, 0.4943, 0.0033], ["Ga", 0.666, 0.8319, 0.0012], ["Ga", 0.4987, 0.9969, 0.0003], ["Ga", 0.6633, 0.3315, 0.0001], ["Ga", 0.839, 0.663, 0.9971], ["Ga", 0.8372, 0.1642, 1.0], ["N", 0.1673, 0.6633, 0.0136], ["N", 0.3351, 0.9989, 0.0154], ["N", 0.1676, 0.1658, 0.0109], ["N", 0.3324, 0.4968, 0.016], ["N", 0.5004, 0.8322, 0.0143], ["N", 0.4969, 0.3251, 0.0144], ["N", 0.672, 0.6649, 0.0121], ["N", 0.8342, 0.9986, 0.0152], ["N", 0.67, 0.1665, 0.0118], ["N", 0.8321, 0.4968, 0.0133], ["N", 0.0009, 0.8304, 0.0124], ["N", 0.0032, 0.3303, 0.013], ["Ga", 0.1671, 0.6667, 0.0553], ["Ga", 0.3337, 0.0005, 0.0556], ["Ga", 0.1676, 0.1672, 0.054], ["Ga", 0.3324, 0.4991, 0.0562], ["Ga", 0.5001, 0.8336, 0.0555], ["Ga", 0.4989, 0.3309, 0.0554], ["Ga", 0.6684, 0.667, 0.0548], ["Ga", 0.8338, 0.0002, 0.0557], ["Ga", 0.6672, 0.1667, 0.0545], ["Ga", 0.8327, 0.5, 0.055], ["Ga", 0.9999, 0.8327, 0.0546], ["Ga", 0.001, 0.3326, 0.0549], ["N", 0.0, 0.5, 0.0687], ["N", 0.1667, 0.8333, 0.0687], ["N", 0.0, 0.0, 0.0687], ["N", 0.1667, 0.3333, 0.0687], ["N", 0.3333, 0.6667, 0.0687], ["N", 0.3333, 0.1667, 0.0687], ["N", 0.5, 0.5, 0.0687], ["N", 0.6667, 0.8333, 0.0687], ["N", 0.5, 0.0, 0.0687], ["N", 0.6667, 0.3333, 0.0687], ["N", 0.8333, 0.6667, 0.0687], ["N", 0.8333, 0.1667, 0.0687], ["Ga", 0.0, 0.5, 0.1103], ["Ga", 0.1667, 0.8333, 0.1103], ["Ga", 0.0, 0.0, 0.1103], ["Ga", 0.1667, 0.3333, 0.1103], ["Ga", 0.3333, 0.6667, 0.1103], ["Ga", 0.3333, 0.1667, 0.1103], ["Ga", 0.5, 0.5, 0.1103], ["Ga", 0.6667, 0.8333, 0.1103], ["Ga", 0.5, 0.0, 0.1103], ["Ga", 0.6667, 0.3333, 0.1103], ["Ga", 0.8333, 0.6667, 0.1103], ["Ga", 0.8333, 0.1667, 0.1103], ["N", 0.1667, 0.6667, 0.1239], ["N", 0.3333, 1.0, 0.1239], ["N", 0.1667, 0.1667, 0.1239], ["N", 0.3333, 0.5, 0.1239], ["N", 0.5, 0.8333, 0.1239], ["N", 0.5, 0.3333, 0.1239], ["N", 0.6667, 0.6667, 0.1239], ["N", 0.8333, 1.0, 0.1239], ["N", 0.6667, 0.1667, 0.1239], ["N", 0.8333, 0.5, 0.1239], ["N", 0.0, 0.8333, 0.1239], ["N", 1.0, 0.3333, 0.1239], ["Ga", 0.1667, 0.6667, 0.1655], ["Ga", 0.3333, 1.0, 0.1655], ["Ga", 0.1667, 0.1667, 0.1655], ["Ga", 0.3333, 0.5, 0.1655], ["Ga", 0.5, 0.8333, 0.1655], ["Ga", 0.5, 0.3333, 0.1655], ["Ga", 0.6667, 0.6667, 0.1655], ["Ga", 0.8333, 1.0, 0.1655], ["Ga", 0.6667, 0.1667, 0.1655], ["Ga", 0.8333, 0.5, 0.1655], ["Ga", 0.0, 0.8333, 0.1655], ["Ga", 1.0, 0.3333, 0.1655], ["N", 0.0, 0.5, 0.1791], ["N", 0.1667, 0.8333, 0.1791], ["N", 0.0, 0.0, 0.1791], ["N", 0.1667, 0.3333, 0.1791], ["N", 0.3333, 0.6667, 0.1791], ["N", 0.3333, 0.1667, 0.1791], ["N", 0.5, 0.5, 0.1791], ["N", 0.6667, 0.8333, 0.1791], ["N", 0.5, 0.0, 0.1791], ["N", 0.6667, 0.3333, 0.1791], ["N", 0.8333, 0.6667, 0.1791], ["N", 0.8333, 0.1667, 0.1791], ["Ga", 0.0, 0.5, 0.2206], ["Ga", 0.1667, 0.8333, 0.2206], ["Ga", 0.0, 0.0, 0.2206], ["Ga", 0.1667, 0.3333, 0.2206], ["Ga", 0.3333, 0.6667, 0.2206], ["Ga", 0.3333, 0.1667, 0.2206], ["Ga", 0.5, 0.5, 0.2206], ["Ga", 0.6667, 0.8333, 0.2206], ["Ga", 0.5, 0.0, 0.2206], ["Ga", 0.6667, 0.3333, 0.2206], ["Ga", 0.8333, 0.6667, 0.2206], ["Ga", 0.8333, 0.1667, 0.2206], ["N", 0.1667, 0.6667, 0.2342], ["N", 0.3333, 1.0, 0.2342], ["N", 0.1667, 0.1667, 0.2342], ["N", 0.3333, 0.5, 0.2342], ["N", 0.5, 0.8333, 0.2342], ["N", 0.5, 0.3333, 0.2342], ["N", 0.6667, 0.6667, 0.2342], ["N", 0.8333, 1.0, 0.2342], ["N", 0.6667, 0.1667, 0.2342], ["N", 0.8333, 0.5, 0.2342], ["N", 0.0, 0.8333, 0.2342], ["N", 1.0, 0.3333, 0.2342], ["H", 0.3333, 1.0, 0.2559], ["H", 0.1667, 0.1667, 0.2559], ["H", 0.3333, 0.5, 0.2559], ["H", 0.5, 0.8333, 0.2559], ["H", 0.6667, 0.6667, 0.2559], ["H", 0.6667, 0.1667, 0.2559], ["H", 0.8333, 0.5, 0.2559], ["H", 0.0, 0.8333, 0.2559], ["H", 1.0, 0.3333, 0.2559], ["O", 0.1814, 0.5, 0.6351], ["P", 0.4158, 0.8222, 0.7473], ["O", 0.3645, 0.9198, 0.7451], ["O", 0.0412, 0.6284, 0.9179], ["O", 0.0797, 0.1002, 0.7738], ["O", 0.012, 0.3358, 0.7852], ["O", 0.8612, 0.1856, 0.8629], ["O", 0.7934, 0.4945, 0.6765], ["O", 0.4798, 0.0629, 0.6288], ["O", 0.0165, 0.305, 0.6777], ["O", 0.0368, 0.2056, 0.7268], ["O", 0.9041, 0.652, 0.9592], ["O", 0.8486, 0.4342, 0.8005], ["P", 0.3344, 0.979, 0.949], ["O", 0.989, 0.4104, 0.8875], ["P", 0.1159, 0.5655, 0.8966], ["O", 0.2156, 0.5457, 0.9134], ["O", 0.1786, 0.8479, 0.6333], ["P", 0.9584, 0.195, 0.6524], ["O", 0.4373, 0.5332, 0.7212], ["O", 0.2126, 0.8436, 0.963], ["O", 0.6061, 0.0259, 0.8506], ["O", 0.1353, 0.0982, 0.8274], ["O", 0.6812, 0.9008, 0.9644], ["P", 0.4918, 0.0788, 0.6609], ["P", 0.1796, 0.1082, 0.7951], ["P", 0.3382, 0.5717, 0.7094], ["O", 0.9965, 0.4057, 0.8355], ["O", 0.7928, 0.6185, 0.6324], ["O", 0.617, 0.481, 0.9153], ["O", 0.576, 0.6733, 0.8184], ["P", 0.8261, 0.9977, 0.9522], ["P", 0.7415, 0.4593, 0.7842], ["O", 0.3196, 0.8069, 0.8187], ["P", 0.461, 0.3361, 0.7749], ["O", 0.1988, 0.3878, 0.9581], ["O", 0.3117, 0.5723, 0.8144], ["O", 0.5626, 0.8625, 0.7548], ["O", 0.765, 0.5042, 0.7545], ["P", 0.2758, 0.6272, 0.652], ["O", 0.9398, 0.9659, 0.962], ["P", 0.1493, 0.954, 0.8323], ["O", 0.7578, 0.095, 0.7195], ["P", 0.8209, 0.8914, 0.654], ["O", 0.4035, 0.4532, 0.8461], ["O", 0.6628, 0.2725, 0.7185], ["O", 0.7589, 0.9303, 0.8684], ["P", 0.6018, 0.6072, 0.9251], ["O", 0.0862, 0.8272, 0.6848], ["P", 0.3965, 0.2879, 0.6532], ["O", 0.448, 0.7038, 0.8583], ["P", 0.7467, 0.0427, 0.8467], ["O", 0.767, 0.358, 0.8593], ["O", 0.8119, 0.4405, 0.9251], ["P", 0.1923, 0.8391, 0.6652], ["O", 0.1044, 0.5919, 0.7999], ["O", 0.8487, 0.2065, 0.6351], ["O", 0.605, 0.0763, 0.6758], ["O", 0.7826, 0.7972, 0.6784], ["La", 0.8171, 0.0291, 0.7619], ["O", 0.6712, 0.6697, 0.952], ["O", 0.1594, 0.6618, 0.8718], ["O", 0.0817, 0.2223, 0.6337], ["P", 0.6892, 0.8761, 0.898], ["P", 0.3505, 0.5037, 0.9526], ["O", 0.5877, 0.3266, 0.7894], ["P", 0.8144, 0.5007, 0.6447], ["O", 0.3318, 0.2488, 0.7942], ["O", 0.6665, 0.7213, 0.8999], ["O", 0.7046, 0.3587, 0.6317], ["O", 0.4848, 0.426, 0.6364], ["P", 0.8884, 0.3411, 0.8615], ["O", 0.6375, 0.3709, 0.9624], ["O", 0.4373, 0.5499, 0.9229], ["O", 0.6951, 0.8718, 0.6355], ["O", 0.2955, 0.1715, 0.6336], ["P", 0.6469, 0.3635, 0.93], ["O", 0.3511, 0.5872, 0.6762], ["O", 0.2092, 0.6985, 0.6695], ["O", 0.9607, 0.5287, 0.6353], ["O", 0.8163, 0.9713, 0.9188], ["O", 0.1764, 0.4665, 0.7151], ["La", 0.6003, 0.4339, 0.7048], ["O", 0.8923, 0.0524, 0.6677], ["O", 0.8666, 0.1482, 0.9601], ["O", 0.0147, 0.8264, 0.8352], ["P", 0.2731, 0.6806, 0.8017], ["O", 0.757, 0.2134, 0.7623], ["P", 0.6366, 0.6342, 0.7929], ["O", 0.9392, 0.9129, 0.6332], ["O", 0.717, 0.7497, 0.7733], ["O", 0.5642, 0.884, 0.905], ["O", 0.3289, 0.9574, 0.9176], ["O", 0.3906, 0.7336, 0.6328], ["P", 0.7571, 0.2241, 0.73], ["O", 0.4355, 0.4432, 0.9669], ["O", 0.4405, 0.2982, 0.7449], ["O", 0.5028, 0.4951, 0.7802], ["P", 0.0341, 0.3194, 0.7113], ["O", 0.9891, 0.4797, 0.9622], ["O", 0.7291, 0.5692, 0.8045], ["P", 0.4294, 0.5916, 0.8384], ["O", 0.5716, 0.2323, 0.9151], ["O", 0.3774, 0.6442, 0.9645], ["La", 0.3801, 0.8823, 0.8727], ["O", 0.4942, 0.2272, 0.6663], ["O", 0.269, 0.995, 0.8521], ["P", 0.9384, 0.5548, 0.9428], ["O", 0.3537, 0.324, 0.6806], ["O", 0.3169, 0.6932, 0.7704], ["O", 0.4748, 0.0019, 0.962], ["O", 0.9212, 0.3554, 0.7213], ["O", 0.7985, 0.0329, 0.8183], ["O", 0.3167, 0.1043, 0.96], ["P", 0.993, 0.4323, 0.8029], ["O", 0.2083, 0.9827, 0.7984], ["O", 0.3607, 0.7149, 0.72], ["O", 0.3434, 0.9649, 0.6737]]}, "structure_after_r2scan": {"lattice_angstrom": [[9.567, 5.524, 0.0], [-9.567, 5.524, 0.0], [0.0, 0.0, 47.087]], "sites_fractional": [["Ga", 0.998, 0.505, 0.5979], ["Ga", 0.1659, 0.8345, 0.5946], ["Ga", 0.9958, 0.996, 0.5968], ["Ga", 0.1581, 0.329, 0.5986], ["Ga", 0.3373, 0.6705, 0.5957], ["Ga", 0.3296, 0.1646, 0.5949], ["Ga", 0.5005, 0.4927, 0.5975], ["Ga", 0.6695, 0.84, 0.5968], ["Ga", 0.4982, 0.0042, 0.5943], ["Ga", 0.67, 0.3354, 0.5936], ["Ga", 0.8315, 0.6664, 0.5945], ["Ga", 0.8336, 0.172, 0.5953], ["N", 0.168, 0.6674, 0.5831], ["N", 0.3299, 0.0003, 0.5809], ["N", 0.1617, 0.1648, 0.5826], ["N", 0.3325, 0.4966, 0.5851], ["N", 0.5035, 0.8389, 0.5822], ["N", 0.499, 0.3297, 0.5817], ["N", 0.6611, 0.667, 0.5835], ["N", 0.8353, 0.0057, 0.5822], ["N", 0.668, 0.1675, 0.5814], ["N", 0.8353, 0.5028, 0.5801], ["N", 0.9988, 0.8324, 0.5818], ["N", 0.0012, 0.3403, 0.5832], ["Ga", 0.166, 0.6661, 0.5413], ["Ga", 0.3327, 0.0002, 0.5402], ["Ga", 0.1653, 0.1662, 0.5413], ["Ga", 0.333, 0.4985, 0.542], ["Ga", 0.5012, 0.8344, 0.5408], ["Ga", 0.4999, 0.3329, 0.5406], ["Ga", 0.6655, 0.6665, 0.5414], ["Ga", 0.834, 0.001, 0.541], ["Ga", 0.6674, 0.1669, 0.5404], ["Ga", 0.8344, 0.5007, 0.5401], ["Ga", 0.9999, 0.8334, 0.5407], ["Ga", 0.0008, 0.3351, 0.5415], ["N", 0.0, 0.5, 0.5271], ["N", 0.1667, 0.8333, 0.5271], ["N", 0.0, 0.0, 0.5271], ["N", 0.1667, 0.3333, 0.5271], ["N", 0.3333, 0.6667, 0.5271], ["N", 0.3333, 0.1667, 0.5271], ["N", 0.5, 0.5, 0.5271], ["N", 0.6667, 0.8333, 0.5271], ["N", 0.5, 0.0, 0.5271], ["N", 0.6667, 0.3333, 0.5271], ["N", 0.8333, 0.6667, 0.5271], ["N", 0.8333, 0.1667, 0.5271], ["Ga", 0.0, 0.5, 0.4855], ["Ga", 0.1667, 0.8333, 0.4855], ["Ga", 0.0, 0.0, 0.4855], ["Ga", 0.1667, 0.3333, 0.4855], ["Ga", 0.3333, 0.6667, 0.4855], ["Ga", 0.3333, 0.1667, 0.4855], ["Ga", 0.5, 0.5, 0.4855], ["Ga", 0.6667, 0.8333, 0.4855], ["Ga", 0.5, 0.0, 0.4855], ["Ga", 0.6667, 0.3333, 0.4855], ["Ga", 0.8333, 0.6667, 0.4855], ["Ga", 0.8333, 0.1667, 0.4855], ["N", 0.1667, 0.6667, 0.472], ["N", 0.3333, 1.0, 0.472], ["N", 0.1667, 0.1667, 0.472], ["N", 0.3333, 0.5, 0.472], ["N", 0.5, 0.8333, 0.472], ["N", 0.5, 0.3333, 0.472], ["N", 0.6667, 0.6667, 0.472], ["N", 0.8333, 1.0, 0.472], ["N", 0.6667, 0.1667, 0.472], ["N", 0.8333, 0.5, 0.472], ["N", 0.0, 0.8333, 0.472], ["N", 1.0, 0.3333, 0.472], ["Ga", 0.1667, 0.6667, 0.4304], ["Ga", 0.3333, 1.0, 0.4304], ["Ga", 0.1667, 0.1667, 0.4304], ["Ga", 0.3333, 0.5, 0.4304], ["Ga", 0.5, 0.8333, 0.4304], ["Ga", 0.5, 0.3333, 0.4304], ["Ga", 0.6667, 0.6667, 0.4304], ["Ga", 0.8333, 1.0, 0.4304], ["Ga", 0.6667, 0.1667, 0.4304], ["Ga", 0.8333, 0.5, 0.4304], ["Ga", 0.0, 0.8333, 0.4304], ["Ga", 1.0, 0.3333, 0.4304], ["N", 0.0, 0.5, 0.4168], ["N", 0.1667, 0.8333, 0.4168], ["N", 0.0, 0.0, 0.4168], ["N", 0.1667, 0.3333, 0.4168], ["N", 0.3333, 0.6667, 0.4168], ["N", 0.3333, 0.1667, 0.4168], ["N", 0.5, 0.5, 0.4168], ["N", 0.6667, 0.8333, 0.4168], ["N", 0.5, 0.0, 0.4168], ["N", 0.6667, 0.3333, 0.4168], ["N", 0.8333, 0.6667, 0.4168], ["N", 0.8333, 0.1667, 0.4168], ["Ga", 0.0, 0.5, 0.3752], ["Ga", 0.1667, 0.8333, 0.3752], ["Ga", 0.0, 0.0, 0.3752], ["Ga", 0.1667, 0.3333, 0.3752], ["Ga", 0.3333, 0.6667, 0.3752], ["Ga", 0.3333, 0.1667, 0.3752], ["Ga", 0.5, 0.5, 0.3752], ["Ga", 0.6667, 0.8333, 0.3752], ["Ga", 0.5, 0.0, 0.3752], ["Ga", 0.6667, 0.3333, 0.3752], ["Ga", 0.8333, 0.6667, 0.3752], ["Ga", 0.8333, 0.1667, 0.3752], ["N", 0.1667, 0.6667, 0.3616], ["N", 0.3333, 1.0, 0.3616], ["N", 0.1667, 0.1667, 0.3616], ["N", 0.3333, 0.5, 0.3616], ["N", 0.5, 0.8333, 0.3616], ["N", 0.5, 0.3333, 0.3616], ["N", 0.6667, 0.6667, 0.3616], ["N", 0.8333, 1.0, 0.3616], ["N", 0.6667, 0.1667, 0.3616], ["N", 0.8333, 0.5, 0.3616], ["N", 0.0, 0.8333, 0.3616], ["N", 1.0, 0.3333, 0.3616], ["H", 0.3333, 1.0, 0.34], ["H", 0.1667, 0.1667, 0.34], ["H", 0.3333, 0.5, 0.34], ["H", 0.5, 0.8333, 0.34], ["H", 0.6667, 0.6667, 0.34], ["H", 0.6667, 0.1667, 0.34], ["H", 0.8333, 0.5, 0.34], ["H", 0.0, 0.8333, 0.34], ["H", 1.0, 0.3333, 0.34], ["Ga", 0.0, 0.4986, 0.0011], ["Ga", 0.171, 0.8355, 0.001], ["Ga", 0.9973, 0.9979, 0.0006], ["Ga", 0.1713, 0.3386, 0.9981], ["Ga", 0.3359, 0.6658, 0.0021], ["Ga", 0.3331, 0.162, 0.9987], ["Ga", 0.4983, 0.496, 0.0026], ["Ga", 0.6656, 0.8342, 0.0012], ["Ga", 0.4977, 0.9988, 1.0], ["Ga", 0.6627, 0.3341, 0.9995], ["Ga", 0.8378, 0.6652, 0.9972], ["Ga", 0.8369, 0.1663, 0.9999], ["N", 0.167, 0.6652, 0.0135], ["N", 0.3346, 0.0008, 0.0155], ["N", 0.1668, 0.1682, 0.0112], ["N", 0.3318, 0.4983, 0.0159], ["N", 0.5001, 0.8345, 0.0143], ["N", 0.497, 0.3279, 0.0143], ["N", 0.6706, 0.6666, 0.0121], ["N", 0.8339, 0.0007, 0.0153], ["N", 0.6692, 0.1686, 0.0115], ["N", 0.8317, 0.4986, 0.0132], ["N", 0.0, 0.8319, 0.0127], ["N", 0.0028, 0.333, 0.0127], ["Ga", 0.167, 0.6668, 0.0552], ["Ga", 0.3337, 0.0006, 0.0557], ["Ga", 0.1674, 0.1676, 0.0541], ["Ga", 0.3323, 0.4992, 0.0561], ["Ga", 0.5, 0.834, 0.0555], ["Ga", 0.4991, 0.3314, 0.0553], ["Ga", 0.6681, 0.667, 0.0547], ["Ga", 0.8336, 0.0005, 0.0558], ["Ga", 0.667, 0.167, 0.0544], ["Ga", 0.8326, 0.5, 0.0548], ["Ga", 0.9997, 0.8328, 0.0547], ["Ga", 0.001, 0.333, 0.0548], ["N", 0.0, 0.5, 0.0687], ["N", 0.1667, 0.8333, 0.0687], ["N", 0.0, 0.0, 0.0687], ["N", 0.1667, 0.3333, 0.0687], ["N", 0.3333, 0.6667, 0.0687], ["N", 0.3333, 0.1667, 0.0687], ["N", 0.5, 0.5, 0.0687], ["N", 0.6667, 0.8333, 0.0687], ["N", 0.5, 0.0, 0.0687], ["N", 0.6667, 0.3333, 0.0687], ["N", 0.8333, 0.6667, 0.0687], ["N", 0.8333, 0.1667, 0.0687], ["Ga", 0.0, 0.5, 0.1103], ["Ga", 0.1667, 0.8333, 0.1103], ["Ga", 0.0, 0.0, 0.1103], ["Ga", 0.1667, 0.3333, 0.1103], ["Ga", 0.3333, 0.6667, 0.1103], ["Ga", 0.3333, 0.1667, 0.1103], ["Ga", 0.5, 0.5, 0.1103], ["Ga", 0.6667, 0.8333, 0.1103], ["Ga", 0.5, 0.0, 0.1103], ["Ga", 0.6667, 0.3333, 0.1103], ["Ga", 0.8333, 0.6667, 0.1103], ["Ga", 0.8333, 0.1667, 0.1103], ["N", 0.1667, 0.6667, 0.1239], ["N", 0.3333, 1.0, 0.1239], ["N", 0.1667, 0.1667, 0.1239], ["N", 0.3333, 0.5, 0.1239], ["N", 0.5, 0.8333, 0.1239], ["N", 0.5, 0.3333, 0.1239], ["N", 0.6667, 0.6667, 0.1239], ["N", 0.8333, 1.0, 0.1239], ["N", 0.6667, 0.1667, 0.1239], ["N", 0.8333, 0.5, 0.1239], ["N", 0.0, 0.8333, 0.1239], ["N", 1.0, 0.3333, 0.1239], ["Ga", 0.1667, 0.6667, 0.1655], ["Ga", 0.3333, 1.0, 0.1655], ["Ga", 0.1667, 0.1667, 0.1655], ["Ga", 0.3333, 0.5, 0.1655], ["Ga", 0.5, 0.8333, 0.1655], ["Ga", 0.5, 0.3333, 0.1655], ["Ga", 0.6667, 0.6667, 0.1655], ["Ga", 0.8333, 1.0, 0.1655], ["Ga", 0.6667, 0.1667, 0.1655], ["Ga", 0.8333, 0.5, 0.1655], ["Ga", 0.0, 0.8333, 0.1655], ["Ga", 1.0, 0.3333, 0.1655], ["N", 0.0, 0.5, 0.1791], ["N", 0.1667, 0.8333, 0.1791], ["N", 0.0, 0.0, 0.1791], ["N", 0.1667, 0.3333, 0.1791], ["N", 0.3333, 0.6667, 0.1791], ["N", 0.3333, 0.1667, 0.1791], ["N", 0.5, 0.5, 0.1791], ["N", 0.6667, 0.8333, 0.1791], ["N", 0.5, 0.0, 0.1791], ["N", 0.6667, 0.3333, 0.1791], ["N", 0.8333, 0.6667, 0.1791], ["N", 0.8333, 0.1667, 0.1791], ["Ga", 0.0, 0.5, 0.2206], ["Ga", 0.1667, 0.8333, 0.2206], ["Ga", 0.0, 0.0, 0.2206], ["Ga", 0.1667, 0.3333, 0.2206], ["Ga", 0.3333, 0.6667, 0.2206], ["Ga", 0.3333, 0.1667, 0.2206], ["Ga", 0.5, 0.5, 0.2206], ["Ga", 0.6667, 0.8333, 0.2206], ["Ga", 0.5, 0.0, 0.2206], ["Ga", 0.6667, 0.3333, 0.2206], ["Ga", 0.8333, 0.6667, 0.2206], ["Ga", 0.8333, 0.1667, 0.2206], ["N", 0.1667, 0.6667, 0.2342], ["N", 0.3333, 1.0, 0.2342], ["N", 0.1667, 0.1667, 0.2342], ["N", 0.3333, 0.5, 0.2342], ["N", 0.5, 0.8333, 0.2342], ["N", 0.5, 0.3333, 0.2342], ["N", 0.6667, 0.6667, 0.2342], ["N", 0.8333, 1.0, 0.2342], ["N", 0.6667, 0.1667, 0.2342], ["N", 0.8333, 0.5, 0.2342], ["N", 0.0, 0.8333, 0.2342], ["N", 1.0, 0.3333, 0.2342], ["H", 0.3333, 1.0, 0.2559], ["H", 0.1667, 0.1667, 0.2559], ["H", 0.3333, 0.5, 0.2559], ["H", 0.5, 0.8333, 0.2559], ["H", 0.6667, 0.6667, 0.2559], ["H", 0.6667, 0.1667, 0.2559], ["H", 0.8333, 0.5, 0.2559], ["H", 0.0, 0.8333, 0.2559], ["H", 1.0, 0.3333, 0.2559], ["O", 0.1836, 0.5097, 0.6372], ["P", 0.4087, 0.836, 0.7496], ["O", 0.3761, 0.9453, 0.7434], ["O", 0.0388, 0.6403, 0.9178], ["O", 0.0854, 0.1578, 0.781], ["O", 0.0441, 0.4157, 0.7812], ["O", 0.8699, 0.2012, 0.8659], ["O", 0.7872, 0.4968, 0.6766], ["O", 0.4836, 0.0709, 0.6292], ["O", 0.0103, 0.3098, 0.6783], ["O", 0.029, 0.2126, 0.7275], ["O", 0.901, 0.6573, 0.9592], ["O", 0.8577, 0.4692, 0.8042], ["P", 0.3297, 0.9851, 0.9496], ["O", 0.009, 0.4319, 0.887], ["P", 0.1264, 0.588, 0.8976], ["O", 0.2236, 0.5717, 0.9159], ["O", 0.1821, 0.8576, 0.6332], ["P", 0.9586, 0.2014, 0.6528], ["O", 0.431, 0.5417, 0.7229], ["O", 0.2051, 0.8503, 0.963], ["O", 0.617, 0.0519, 0.8524], ["O", 0.1503, 0.1536, 0.834], ["O", 0.6826, 0.9038, 0.9645], ["P", 0.4945, 0.0878, 0.6614], ["P", 0.1848, 0.1575, 0.8014], ["P", 0.3325, 0.5818, 0.7114], ["O", 0.9958, 0.4013, 0.8341], ["O", 0.7935, 0.6221, 0.6322], ["O", 0.6138, 0.4857, 0.9146], ["O", 0.5894, 0.7143, 0.8206], ["P", 0.8278, 0.0012, 0.9525], ["P", 0.7504, 0.4934, 0.7879], ["O", 0.3372, 0.8511, 0.8213], ["P", 0.4705, 0.3719, 0.779], ["O", 0.1959, 0.3912, 0.9577], ["O", 0.3267, 0.6146, 0.8158], ["O", 0.5483, 0.8624, 0.7596], ["O", 0.7711, 0.5325, 0.758], ["P", 0.2776, 0.639, 0.6534], ["O", 0.9424, 0.971, 0.9622], ["P", 0.1504, 0.0017, 0.8386], ["O", 0.7436, 0.1032, 0.7238], ["P", 0.8226, 0.8981, 0.6539], ["O", 0.4171, 0.4897, 0.8464], ["O", 0.6602, 0.2871, 0.723], ["O", 0.7585, 0.9416, 0.8693], ["P", 0.5985, 0.6119, 0.9248], ["O", 0.0858, 0.8414, 0.684], ["P", 0.4005, 0.2975, 0.6534], ["O", 0.4566, 0.736, 0.8606], ["P", 0.7549, 0.0618, 0.8489], ["O", 0.7829, 0.3803, 0.861], ["O", 0.8114, 0.449, 0.9244], ["P", 0.1934, 0.8505, 0.6652], ["O", 0.1103, 0.634, 0.8105], ["O", 0.8489, 0.2096, 0.6349], ["O", 0.6086, 0.0871, 0.6763], ["O", 0.7829, 0.8015, 0.6778], ["La", 0.8128, 0.041, 0.7648], ["O", 0.6684, 0.6728, 0.9516], ["O", 0.1718, 0.6862, 0.8732], ["O", 0.0838, 0.2314, 0.6345], ["P", 0.6882, 0.8851, 0.8989], ["P", 0.3476, 0.5073, 0.9523], ["O", 0.5965, 0.3628, 0.7941], ["P", 0.8123, 0.5033, 0.645], ["O", 0.3419, 0.2901, 0.7987], ["O", 0.6607, 0.7278, 0.8998], ["O", 0.7035, 0.3617, 0.6317], ["O", 0.4879, 0.4337, 0.6361], ["P", 0.9007, 0.3573, 0.8624], ["O", 0.6366, 0.375, 0.9618], ["O", 0.4338, 0.5528, 0.9226], ["O", 0.698, 0.8797, 0.6352], ["O", 0.2991, 0.1811, 0.6338], ["P", 0.6464, 0.3699, 0.9294], ["O", 0.3545, 0.606, 0.6785], ["O", 0.2094, 0.7111, 0.6702], ["O", 0.9586, 0.53, 0.6357], ["O", 0.8192, 0.9753, 0.9192], ["O", 0.1702, 0.4743, 0.7147], ["La", 0.5982, 0.4432, 0.7062], ["O", 0.8933, 0.058, 0.6679], ["O", 0.8667, 0.1516, 0.9601], ["O", 0.0109, 0.8823, 0.8427], ["P", 0.2769, 0.7189, 0.8057], ["O", 0.7706, 0.2382, 0.766], ["P", 0.6492, 0.6703, 0.7958], ["O", 0.941, 0.9198, 0.6331], ["O", 0.7324, 0.7834, 0.7759], ["O", 0.569, 0.9009, 0.9069], ["O", 0.3217, 0.9683, 0.9182], ["O", 0.3907, 0.7425, 0.6335], ["P", 0.7569, 0.2397, 0.7337], ["O", 0.432, 0.4452, 0.9664], ["O", 0.4488, 0.328, 0.7495], ["O", 0.5159, 0.5331, 0.783], ["P", 0.0283, 0.3268, 0.712], ["O", 0.988, 0.4866, 0.9616], ["O", 0.7408, 0.6066, 0.8079], ["P", 0.441, 0.6286, 0.8398], ["O", 0.5734, 0.239, 0.9141], ["O", 0.377, 0.6477, 0.9646], ["La", 0.3909, 0.9164, 0.874], ["O", 0.4962, 0.2356, 0.6666], ["O", 0.2734, 0.0318, 0.8564], ["P", 0.9369, 0.5625, 0.9425], ["O", 0.358, 0.3354, 0.6806], ["O", 0.2919, 0.7231, 0.7732], ["O", 0.4686, 0.0013, 0.9618], ["O", 0.9147, 0.363, 0.7212], ["O", 0.8071, 0.0541, 0.8204], ["O", 0.318, 0.113, 0.9606], ["P", 0.0054, 0.473, 0.8047], ["O", 0.1999, 0.0234, 0.8039], ["O", 0.3505, 0.7206, 0.7236], ["O", 0.3449, 0.9752, 0.6738]]}, "definitions": "The barrier for holes is the channel's valence edge less the insulator's, and that for electrons is the insulator's conduction edge less the channel's. By our own rule, the glass's valence edge passes over one filled level for every 20 anions, which in oxides usually puts it 0.2 to 0.7 eV under the highest, and with nitrogen can put it further. Its conduction edge passes over up to as many empty levels that are spread over fewer than ten atoms.", "run_times": ["r²SCAN and HSE06 on the channel's crystal (4 atoms): 11 s on 16 vCPUs (Intel Xeon).", "melt, quench and vibrations of the glass with PET-MAD, 6 runs (109 atoms): 1,582 to 3,627 s each on 4 vCPUs (AMD EPYC).", "r²SCAN relaxation of the glass in the DFT code, 6 runs (109 atoms): 420 to 854 s each on 16 vCPUs (AMD EPYC, Intel Xeon).", "levels of the glass in the DFT code, once with HSE06 and twice with dielectric-dependent PBE0, 6 runs (109 atoms): 390 to 1,161 s each on 16 vCPUs (Intel Xeon).", "melt and quench of the insulator on the channel with PET-MAD, 10 runs (286 atoms): 1,241 to 1,899 s each on 16 vCPUs (AMD EPYC).", "r²SCAN relaxation of the stack in the DFT code, 10 runs (376 atoms): 629 to 1,102 s each on 16 vCPUs (Intel Xeon)."]}